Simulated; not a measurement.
{"formula": "VMnFeAl", "space_group": "F-43m", "property": "magnetic moments under pressure", "method": {"name": "r²SCAN, from cells of slightly less and more volume with the shape and atoms relaxed, at 0 K", "program": "dft", "known_error": "In our tests of r²SCAN on three strongly magnetic metals, the net moment's fall with pressure was within 12% of the measured one in two of them, but three times too small in YFe₂, and in 29 crystals whose d ln m/d ln V was 1 or more, another meta-GGA found no magnetic order in half, and typically differed by a factor of two in the rest."}, "notes": ["r²SCAN can give V, Cr or Mn moments that are too large, or that the real metal lacks, and may then make it far too soft. In one test, on ten metals in which a third or more of the atoms were of those elements and had at least 1 μB, three bulk moduli were 24 to 43% below the measured ones, and the rest within 18%.", "The remaining notes are on the crystal's structure and ground state.", "r²SCAN puts the magnetic metals Cr, Fe and Co too low in energy beside many of their compounds, so one that has been made can seem unstable, most of all where that element is among its competing phases.", "r²SCAN can give a metal moments that are too large, or that the real one lacks, and can choose the wrong order."], "structure": {"cell": {"a": 5.974}, "sites": [["V", "4a", 0, 0, 0], ["Mn", "4c", 0.25, 0.25, 0.25], ["Fe", "4d", 0.75, 0.75, 0.75], ["Al", "4b", 0.5, 0.5, 0.5]], "relaxed_in": "r²SCAN", "starting_structure": "a calculated one from the Open Quantum Materials Database"}, "values": {"log_moment_slope_with_log_volume": 1.17, "hydrostatic_bulk_modulus_GPa": 114}, "ground_state": {"method": "r²SCAN", "program": "dft", "energy_above_hull_meV_per_atom": 60, "magnetic_order": "ferrimagnetic"}, "notes_on_the_results": {"notes": ["With 2% less and more volume (steps of 0.02 in ln V), and the shape and atoms relaxed, in the same magnetic order, the pressure changes by +2.34 and −2.21 GPa, which is a bulk modulus of 114 GPa.", "The integral of the spin density's size, which is 2.08 μB per atom, changes by −2.40% when squeezed and by +2.26% when stretched, so d ln m/d ln V is 1.17. The net moment changes by −0.107 and +0.091 μB per formula unit."]}, "run_times": {"this_property": ["r²SCAN relaxation in a fixed cell, 3 runs (4 atoms, 16×16×16 k-mesh, spin-polarised, 1 step): 10 s each on 16 vCPUs (Intel Xeon), summing to 30 s."]}}